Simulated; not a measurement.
{"formula": "MgZr5In6", "space_group": "C2/m", "property": "relaxed structure and formation energy", "method": {"name": "r²SCAN", "program": "dft", "known_error": "On alloys and other crystals with few anions or none in our tests, it missed measured formation enthalpies by 0.05 eV per atom and volumes by 1.5% on average. Its competing phases and elements may have used any of our builds. Put on one zero, their energies agreed within 0.13 meV per atom in nine of ten, but about one magnetic run in fifty ended in another state."}, "notes": ["A learned potential took the relaxation's first steps, and DFT finished it. No distortion of lower symmetry was looked for, except any that an order of spins or orbitals brings, so the crystal may be unstable against one.", "The hull is built from a list of measured and predicted phases of these elements, in the same method. Most of those were relaxed by a learned potential and then loosely by DFT, which in a few left the potential's cell as it was.", "In our tests the cohesive energies of 22 transition metals missed by 0.4 eV per atom on average, and a compound carries its elements' errors in proportion.", "The states at the Fermi level are averaged over about 0.1 eV.", "A label such as Zr1 counts that element's sites, in the structure's order.", "The formation energy is relative to hcp Mg, ω-Zr (lower in r²SCAN than its usual form) and tetragonal In.", "Our list of phases has no other structure of this formula, so none was compared."], "values": {"formation_energy_eV_per_atom": -0.389, "energy_above_hull_meV_per_atom": 25, "cohesive_energy_eV_per_atom": 4.1, "band_gap_eV": 0.0, "states_at_fermi_level_per_eV_per_atom": 0.5, "unenhanced_sommerfeld_coefficient_mJ_per_K2_per_mol_of_atoms": 1.17, "density_g_per_cm3": 7.41, "volume_Å3_per_atom": 21.84, "magnetic_order": "none", "dimensions_of_bonding": 3, "is_polar": false, "nearest_neighbours_Å": {"Mg–Zr": 3.06, "Zr–In": 3.08, "In–In": 3.11}, "neighbours": {"Mg": "4 Zr (2 at 3.06 and 2 at 3.14 Å) and 8 In (4 at 3.12 and 4 at 3.14 Å) [cuboctahedron]", "Zr1": "8 In (4 at 3.12 and 4 at 3.15 Å), 2 Mg at 3.14 Å and 2 Zr at 3.16 Å [cuboctahedron]", "Zr2": "1 Mg at 3.06 Å, 8 In at 3.08 to 3.20 Å and 3 Zr (2 at 3.14 and 1 at 3.20 Å) [cuboctahedron]", "Zr3": "8 In at 3.11 to 3.17 Å and 4 Zr (2 at 3.14, 1 at 3.16 and 1 at 3.20 Å) [cuboctahedron]", "In1": "4 In (2 at 3.11, 1 at 3.12 and 1 at 3.15 Å), 6 Zr (2 at 3.13 and 4 at 3.15 Å) and 2 Mg at 3.14 Å [cuboctahedron]", "In2": "7 Zr at 3.08 to 3.20 Å, 4 In at 3.11 to 3.20 Å and 1 Mg at 3.12 Å [cuboctahedron]"}, "lowest_mixture_of_other_formulas": [{"formula": "ZrIn", "space_group": "P4/mmm", "share_of_atoms": 0.667, "formation_energy_eV_per_atom": -0.434, "structure_is_from": "the Materials Project"}, {"formula": "MgZrIn2", "space_group": "P4/mmm", "share_of_atoms": 0.333, "formation_energy_eV_per_atom": -0.374, "structure_is_from": "Alexandria"}], "energy_above_that_mixture_meV_per_atom": 25}, "structure": {"cell": {"a": 15.319, "b": 6.277, "c": 5.452, "beta": 89.81}, "sites": [["Mg", "2a", 0, 0, 0], ["Zr", "2b", 0, 0.5, 0], ["Zr", "4i", 0.1648, 0, 0.3161], ["Zr", "4i", 0.3318, 0, 0.6672], ["In", "4h", 0, 0.2488, 0.5], ["In", "8j", 0.1654, 0.249, 0.8285]], "relaxed_in": "r²SCAN", "before_relaxation": {"source": "a calculated one from the Alexandria database", "space_group": "C2/m", "cell": {"a": 15.393, "b": 6.285, "c": 5.483, "beta": 90.08}, "sites": [["Mg", "2a", 0, 0, 0], ["Zr", "2b", 0, 0.5, 0], ["Zr", "4i", 0.164, 0, 0.3187], ["Zr", "4i", 0.3318, 0, 0.6662], ["In", "4h", 0, 0.2496, 0.5], ["In", "8j", 0.1659, 0.2496, 0.8294]]}}, "notes_on_the_results": {"notes": ["No lower state came from starting with parallel or opposed spins. The relaxation ended with a net 0.14 μB in its cell of 12 atoms, which counts as only a trace, so the final run had no spin."]}, "run_times": {"relaxation_and_ground_state": ["The learned potential PET-MAD, first guess at the structure, which DFT may not use (12 atoms): 15 s on 4 vCPUs (AMD EPYC).", "r²SCAN single point, 3 runs (12 atoms): from 12 s (144 k-points, light settings) to 23 s (36 k-points, spin-polarised) on 4 vCPUs (AMD EPYC), summing to 54 s.", "r²SCAN single point, 9 runs: from 11 s (12 atoms, 144 k-points, spin-polarised, light settings) to 39 s (24 atoms, 72 k-points, spin-polarised, light settings) on 16 vCPUs (AMD EPYC), summing to 3.1 min.", "r²SCAN relaxation, 2 runs (12 atoms, 144 k-points, spin-polarised, 5 steps): 44 to 46 s each on 16 vCPUs (AMD EPYC).", "r²SCAN single point with band energies (12 atoms, 192 k-points, bands at 257 k-points): 19 s on 16 vCPUs (AMD EPYC).", "Together these used 83 vCPU-minutes."]}}